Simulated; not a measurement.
{"formula": "Ti2NiN", "space_group": "Cmcm", "property": "orbital make-up of the electronic states", "method": {"name": "r²SCAN, with Löwdin's projections of the states", "program": "our DFT code", "known_error": "In our tests on 61 crystals, our DFT code and VASP agreed within 0.05 eV on a centre and 1 point on a share nine times in ten, but another choice of orbitals often changes a share by 10 to 60% of itself, and typically moves a centre by 0.1 eV, or by 0.3 for an early metal's d and 0.7 for a metal's p."}, "notes": ["Our DFT code projects the states on free atoms' orbitals, made orthogonal by Löwdin's method, and our own script averages over energy, so counts and shares are approximate.", "A shell's centre is the mean energy of the middle 80% of its filled states, over all its element's atoms, and its marks are the means around their 10% and 90% points. Its count includes its share of the bonds, so a formally empty shell has one too.", "What a shell has below the lowest energy that is counted, as in the 2s bands of N, O and F, is left out, so its count can be short.", "Energies are from the Fermi level, and states are counted down to −12 eV. A shell may have gaps between its marks, so its centre is a mean and needn't be a level. Weight in a distant band can pull a mark far out, and the centre too.", "Densities of states are of both spins, and are converged to about 5%, except beside narrow peaks and in dips. Those at the Fermi level are averaged over about 0.1 eV, so beside a steep edge they take in its tail.", "The rest of the states lies in shells that aren't named, such as most elements' outer s, or in no orbital, as between the atoms. Most metals' empty p shells aren't projected on, so their neighbours' counts and shares take in part of that weight."], "structure": {"cell": {"a": 2.939, "b": 15.175, "c": 4.156}, "sites": [["Ti", "4c", 0, 0.0962, 0.25], ["Ti", "4c", 0, 0.2915, 0.25], ["Ni", "4c", 0, 0.458, 0.25], ["N", "4c", 0, 0.6969, 0.25]], "relaxed_in": "r²SCAN", "starting_structure": "a calculated one from the Alexandria database"}, "values": {"filled_shells": {"Ti 3d": {"electrons_per_atom": 2.7, "centre_eV": -2.52, "lower_mark_eV": -5.8, "upper_mark_eV": -0.3}, "Ni 3d": {"electrons_per_atom": 8.8, "centre_eV": -2.01, "lower_mark_eV": -3.1, "upper_mark_eV": -0.8}, "N 2p": {"electrons_per_atom": 4.1, "centre_eV": -5.39, "lower_mark_eV": -6.7, "upper_mark_eV": -3.9}}, "states_at_the_fermi_level_per_eV_per_atom": 0.81, "mean_states_per_eV_per_atom_in_ranges_from_the_fermi_level": {"−1.5 to 0 eV": 0.92, "−0.3 to 0 eV": 0.82, "0 to 0.3 eV": 0.65, "0 to 1.5 eV": 0.62}, "shares_at_the_fermi_level_percent": {"Ti 3d": 61, "Ni 3d": 23, "N 2p": 3, "the rest": 13}, "states_at_the_fermi_level_per_eV_per_atom_of_its_element": {"Ti 3d": 0.99, "Ni 3d": 0.75, "N 2p": 0.091}}, "ground_state": {"method": "r²SCAN", "program": "our DFT code", "energy_above_hull_meV_per_atom": 81, "magnetic_order": "none"}, "notes_on_the_results": {"notes": ["Within 1.5 eV of the Fermi level the density of states, per eV and atom and averaged over about 0.1 eV, is highest (1.72) at the lower end of that range. Within 1.5 eV of the Fermi level it is lowest (0.46) at +0.50 eV."]}, "run_times": {"this_property": ["Our DFT code, r²SCAN single point with density of states (8 atoms, 1,296 k-points, 8,464-point k-mesh for the density of states): 42 s on 16 vCPUs (AMD EPYC)."]}}